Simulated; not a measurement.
{"formula": "Rb2SrNiF6", "space_group": "Fm-3m", "property": "relaxed structure and formation energy", "method": {"name": "r²SCAN+U (U = 2.4 eV on Ni)", "program": "dft", "known_error": "On oxides and halides with a U in our tests, it missed measured formation enthalpies by 0.03 eV per atom and volumes by 1% on average. Its competing phases and elements may have used any of our builds. Put on one zero, their energies agreed within 0.13 meV per atom in nine of ten, but about one magnetic run in fifty ended in another state."}, "notes": ["A learned potential took the relaxation's first steps, and DFT finished it. No distortion of lower symmetry was looked for, except any that an order of spins or orbitals brings, so the crystal may be unstable against one.", "The hull is built from a list of measured and predicted phases of these elements, in the same method. Most of those were relaxed by a learned potential and then loosely by DFT, which in a few left the potential's cell as it was.", "The energies of the metals with a U, and of O₂, F₂ and Cl₂, each have a shift that is fitted to measured formation enthalpies.", "In our tests on fluorides of Cr and Co, the method favoured the metal's higher valence by about 0.2 eV per metal atom, which bears on the energy above the hull.", "The formation energy is relative to bcc Rb, fcc Sr (ferromagnetic in r²SCAN, unlike the real metal; the moments lower that metal by about 8 meV per Sr atom), Ni's fitted energy and F₂'s fitted energy.", "Our list of phases has no other structure of this formula, so none was compared.", "Its gap is called direct or indirect in the zone of the magnetic cell, which is twice as large as the crystal's primitive cell and folds its bands.", "In our tests on five chlorides and bromides, the gap in r²SCAN with a U was up to 1.5 eV too narrow. We have tested no fluoride, whose gap may be several eV too narrow.", "r²SCAN+U can choose the wrong magnetic order, or give one to a crystal that really has none."], "caution": "Some of these results are doubtful; see the notes after them.", "values": {"formation_energy_eV_per_atom": -3.156, "energy_above_hull_meV_per_atom": 39, "band_gap_eV": 5.62, "gap_is_direct": true, "least_direct_gap_eV": 5.62, "density_g_per_cm3": 4.28, "volume_Å3_per_atom": 16.73, "magnetic_order": "antiferromagnetic", "kind_of_order_is_decided_in_this_method": false, "net_moment_μB_per_formula_unit": 0.0, "dimensions_of_bonding": 3, "is_polar": false, "nearest_neighbours_Å": {"Ni–F": 2.01, "Sr–F": 2.36, "Rb–F": 3.1}, "neighbours": {"Rb": "12 F at 3.10 Å [RbF₁₂ cuboctahedron]", "Sr": "6 F at 2.36 Å [SrF₆ octahedron]", "Ni": "6 F at 2.01 Å [NiF₆ octahedron]", "F": "1 Ni at 2.01 Å, 1 Sr at 2.36 Å and 4 Rb at 3.10 Å"}, "shortest_distances_of_other_pairs_Å": {"Rb–Sr": 3.79, "Rb–Ni": 3.79}, "lowest_mixture_of_other_formulas": [{"formula": "Rb2NiF4", "space_group": "I4/mmm", "share_of_atoms": 0.7, "formation_energy_eV_per_atom": -2.741, "structure_is_from": "the Materials Project"}, {"formula": "SrF2", "space_group": "Fm-3m", "share_of_atoms": 0.3, "formation_energy_eV_per_atom": -4.254, "structure_is_from": "the Materials Project"}], "energy_above_that_mixture_meV_per_atom": 39}, "structure": {"cell": {"a": 8.747}, "sites": [["Rb", "8c", 0.25, 0.25, 0.25], ["Sr", "4a", 0, 0, 0], ["Ni", "4b", 0.5, 0.5, 0.5], ["F", "24e", 0.2699, 0, 0]], "relaxed_in": "r²SCAN+U (U = 2.4 eV on Ni)", "before_relaxation": {"source": "a calculated one from the Alexandria database", "space_group": "Fm-3m", "cell": {"a": 8.859}, "sites": [["Rb", "8c", 0.25, 0.25, 0.25], ["Sr", "4a", 0, 0, 0], ["Ni", "4b", 0.5, 0.5, 0.5], ["F", "24e", 0.2693, 0, 0]]}}, "notes_on_the_results": {"notes": ["The lowest orders that were compared lie within 1 meV per magnetic atom of each other, so in this method the crystal would order only below about 10 K, if at all, unless other pairs of spins couple more strongly.", "Through its 6 F, Sr shares corners with 6 Ni. Through its 6 F, Ni shares corners with 6 Sr. That count leaves out Rb.", "The magnetic order is undecided, since the lowest states are too close to rank with confidence.", "The gap depends on the order: in r²SCAN+U and on the same k-points, another state, with a net moment of 2.0 μB per formula unit, has a gap that is 0.10 eV narrower.", "Occupations of the d shells' natural orbitals, out of 1 for each spin, with U = 2.4 eV on Ni: Ni, majority 1.00 × 5 and minority 1.00 × 3, 0.10 × 2."]}, "run_times": {"relaxation_and_ground_state": ["The learned potential PET-OMat, first guess at the structure, which DFT may not use (10 atoms): 11 s on 4 vCPUs (AMD EPYC).", "r²SCAN+U single point, 6 runs: from 8 s (10 atoms, 4×4×4 k-mesh, light settings) to 23 s (20 atoms, 32 k-points, spin-polarised, light settings) on 4 vCPUs (Intel Xeon), summing to 90 s.", "r²SCAN+U single point (20 atoms, 108 k-points, spin-polarised): 5 s on 16 vCPUs (AMD EPYC).", "r²SCAN+U relaxation (10 atoms, 4×4×4 k-mesh, spin-polarised, 4 steps): 21 s on 4 vCPUs (Intel Xeon).", "r²SCAN+U single point with band energies, 2 runs (20 atoms, 108 k-points, spin-polarised): 14 s (bands at 40 k-points) and 23 s (bands at 43 k-points) on 16 vCPUs.", "Together these used 19 vCPU-minutes."]}}